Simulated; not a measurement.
{"formula": "CoNi2", "space_group": "P-3m1", "property": "magnetic moments under pressure", "method": {"name": "r²SCAN, from cells of slightly less and more volume with the shape and atoms relaxed, at 0 K", "program": "dft", "known_error": "In our tests of r²SCAN on three strongly magnetic metals, the net moment's fall with pressure was within 12% of the measured one in two of them, but three times too small in YFe₂, and in 29 crystals whose d ln m/d ln V was 1 or more, another meta-GGA found no magnetic order in half, and typically differed by a factor of two in the rest."}, "notes": ["The remaining notes are on the crystal's structure and ground state.", "r²SCAN puts the magnetic metals Cr, Fe and Co too low in energy beside many of their compounds, so one that has been made can seem unstable, most of all where that element is among its competing phases.", "r²SCAN can give a metal moments that are too large, or that the real one lacks, and can choose the wrong order."], "values": {"log_moment_slope_with_log_volume": 0.49, "hydrostatic_bulk_modulus_GPa": 221}, "structure": {"cell": {"a": 2.455, "c": 6.081}, "sites": [["Co", "1a", 0, 0, 0], ["Ni", "2d", "1/3", "2/3", 0.3324]], "relaxed_in": "r²SCAN", "starting_structure": "a calculated one from the Alexandria database"}, "ground_state": {"method": "r²SCAN", "program": "dft", "energy_above_hull_meV_per_atom": 19, "magnetic_order": "ferromagnetic"}, "notes_on_the_results": {"notes": ["With 2% less and more volume (steps of 0.02 in ln V), and the shape and atoms relaxed, in the same magnetic order, the pressure changes by +4.63 and −4.21 GPa, which is a bulk modulus of 221 GPa. Each 1% of volume changes a by 0.32% and c by 0.37%.", "The integral of the spin density's size, which is 1.31 μB per atom, changes by −1.01% when squeezed and by +0.95% when stretched, so d ln m/d ln V is 0.49. The net moment changes by −0.027 and +0.024 μB per formula unit.", "The remaining notes are on the crystal's structure and ground state.", "Another structure of this formula, one from Alexandria in space group Immm, lies 13 meV per atom below the crystal."]}, "run_times": {"this_property": ["r²SCAN relaxation in a fixed cell, 5 runs (3 atoms, 6,561 k-points, spin-polarised): from 8 s to 12 s (both of those: 1 step) on 16 vCPUs (AMD EPYC), summing to 52 s."]}}